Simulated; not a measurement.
{"formula": "Al4CO4", "space_group": "Cmc2_1", "property": "point defect", "of": {"defect": "Si on Al's site", "site": ["Al", "8b", 0.2288, 0.3359, 0.7904]}, "method": {"name": "r²SCAN supercell at one k-point, searched from several starting structures in PBEsol, relaxed in VASP, given its energies by single points in our DFT code, corrected for its size, and set against HSE06's band edges", "program": "VASP 6.6.1 for the supercells' structures, with our DFT code for their energies, our DFT code for the band edges and the permittivity, and pydefect 0.10.1 for the correction", "known_error": "Twenty donors' levels were 0.15 eV from measured ones on average, but the seven deeper than 0.1 eV were 0.4 off and the worst 1.4; formation energies were 0.5 eV off for Schottky and Frenkel pairs, nearly all in halides, and a like calculation of neutral oxygen vacancies was 0.8 eV off. All those tests but the oxygen vacancies' had VASP's energies for the supercells, and not our DFT code's. The cells weren't relaxed again in our DFT code, which would usually change the energies only slightly."}, "notes": ["Charges from +1 to −1 were calculated, in a supercell of 72 atoms whose images lie 10.3 Å apart. There, at one mean-value k-point, away from Γ, VASP relaxed twelve defect structures with PBEsol, and then, with r²SCAN, the best at each charge that the defect held. A relaxation stops, often at its first step in the second functional, once it is predicted to gain under 4 meV more in the first or 8 meV in the second, and that gain is counted. One that runs out of steps may have up to 50 meV left. The size correction (after Kumagai and Oba) uses a static permittivity of 5.7 to 6.3 by axis. Of three sites it is on the one that is lowest at a charge of +1, by 0.01 and 0.16 eV in PBEsol. Its other charges were started only there, and on another site its levels may differ.", "The remaining notes are on the crystal's structure and ground state.", "The gap in r²SCAN is typically 20 to 30% too narrow, by our tests."], "caution": "Some of these results are doubtful; see the notes after them.", "values": {"host_band_gap_eV": 5.18, "stable_charges": null, "transition_levels": [{"charges": "+1/0", "above_valence_band_eV": null, "below_conduction_band_eV": null}, {"charges": "0/-1", "above_valence_band_eV": null, "below_conduction_band_eV": null}], "formation_energy_with_fermi_level_at_valence_band_top_eV": {"+1": -1.68, "0": null, "-1": 7.87}, "formation_energy_with_fermi_level_in_mid_gap_eV": 0.91, "growth_for_these_energies": {"favours_the_defect": "most", "chemical_potentials_from_elements_at_0_K_eV": {"Si": -0.07, "Al": 0.0}, "in_equilibrium_with": ["elemental Al", "solid Al₂O₃ from the Materials Project", "solid SiC from the Materials Project"]}, "unpaired_electrons": {"+1": 0, "0": 1, "-1": 0}}, "structure": {"cell": {"a": 5.738, "b": 8.539, "c": 9.095}, "sites": [["Al", "4a", 0, 0.0619, 0], ["Al", "4a", 0, 0.3986, 0.0804], ["Al", "8b", 0.2288, 0.3359, 0.7904], ["C", "4a", 0, 0.1952, 0.1747], ["O", "4a", 0, 0.1952, 0.8448], ["O", "4a", 0, 0.4418, 0.7008], ["O", "8b", 0.2449, 0.0652, 0.4661]], "relaxed_in": "r²SCAN", "starting_structure": "a measured one from the Crystallography Open Database"}, "ground_state": {"method": "r²SCAN", "program": "our DFT code", "energy_above_hull_meV_per_atom": 0, "magnetic_order": "none"}, "notes_on_the_results": {"notes": ["Aligned by the mean electrostatic potential, HSE06's valence-band top lies 0.62 eV below r²SCAN's, and its conduction-band bottom 0.22 eV above r²SCAN's, whose gap is 4.35 eV with the supercell's settings. Unless it is said below, a deep level stays put while those edges move, so its depth changes by that edge's shift.", "The formation energies and levels are from single points in our DFT code with r²SCAN, at the same k-point, on the structures that VASP relaxed: the perfect cell's and the defect's at charges of +1, 0 and −1, and also as the trapped electron distorts it. The elements' energies are our DFT code's too, as the chemical potentials are. The structures, the spins, the orbitals that decide which states count and the relaxation that follows a capture are VASP's. So are r²SCAN's own gap and band edges above.", "The charges' crossing (+1/−1) lies 4.77 eV above the valence-band top.", "At a charge of +1, it has 3 O at 1.68 to 1.73 Å and 1 C at 1.79 Å, where Al had 3 O at 1.79 to 1.85 Å and 1 C at 1.90 Å. At a charge of −1, it has 2 O at 1.79 Å and 1 C at 1.85 Å, where Al had 3 O at 1.79 to 1.85 Å and 1 C at 1.90 Å, and one O atom has moved 1.2 Å away from the defect's site. At a charge of 0 the defect has the localised electron. 36% of its orbital is on one Si, with 19% on one C and 28% in all on two O nearby. The Si's 3 bonds to O, of 1.68 to 1.73 Å, lengthen by between 0.08 and 0.18 Å, and its bond to C, of 1.79 Å, lengthens by 0.06 Å. The Si moves 0.29 Å relative to those neighbours.", "The following capture's numbers are only for information, and aren't settled, since the energy of one of its two charges isn't. At a charge of 0 the defect can capture a hole from the valence-band top, which frees 4.51 eV. The atoms then move, by 2.4 amu^½ Å in mass-weighted distance, and give 1.94 eV to phonons, so the emission peaks at 2.57 eV. Of that relaxation, 0.31 eV is the correction for the cell's size, mostly for the ions' polarisation beyond it. The motion and its forces are only those within the cell. By the forces that set off that motion, the phonons' mean energy is 69 meV, and so the Huang–Rhys factor is 28. That makes the band 0.86 eV wide at half its height in the cold, and 0.92 eV at 300 K. The two states' parabolas cross 0.85 eV up, which is the classical barrier to capture without light. Any error in HSE06's gap passes into these energies.", "At a charge of 0 the electron is loosely trapped. In our tests such ones came out up to 1.1 eV deeper than in HSE06, so that charge's energy and levels aren't settled.", "These numbers aren't settled, and are only for information. The charges that came out stable are +1, 0 and −1. With the Fermi level at the valence-band top, the formation energy came out at 2.83 eV at a charge of 0. A localised carrier's energy is from an orbital of the distorted cell without it, and moves with its band edge from r²SCAN to HSE06. Counted from the valence-band top, the runs put the level (+1/0) at 4.50 eV and the level (0/−1) at 5.04 eV.", "O₂ is taken as no richer than at 1000 K and 1 bar, and all else is at 0 K. With the Fermi level less than 1.68 eV above the valence-band top its energy is below zero, so it would form until it had pushed the Fermi level back.", "Only the nearest neighbours are listed, so longer bonds may be left out. HSE06 often makes so wide a gap too narrow, by a few tenths of an eV or, in the widest, by over 2 eV, so levels may lie further from one edge or both than is given, and one just inside the true gap may be missed. The edges' error also passes into the formation energies of charged states, and of those with a shallow or localised carrier."]}, "run_times": {"this_property": ["Our DFT code, r²SCAN single point, 6 runs: from 17 s (72 atoms, 1 k-point, charged cell) to 93 s (72 atoms, 1 k-point, spin-polarised) on 4 vCPUs (Intel Xeon), summing to 3.2 min.", "Our DFT code, HSE06 single point with band energies (18 atoms, 32 k-points, bands at 2 k-points): 55 s on 16 vCPUs (Intel Xeon).", "Our DFT code, r²SCAN single point with band energies, 2 runs (18 atoms, 108 k-points): 9 s (bands at 4 k-points) and 28 s (bands at 14 k-points) on 4 vCPUs.", "Our DFT code, r²SCAN DFPT Γ-point phonons, permittivity and Born charges with their ground state (18 atoms, 48 k-points, further k-points of its own for the field's response): 18 s on 16 vCPUs (AMD EPYC).", "pydefect, finite-size charge corrections, 16 runs: 2 to 4 s each on 4 vCPUs (AMD EPYC), summing to 45 s.", "Its runs, timed or not, include those on the perfect crystal, and any on an element, but not those behind its hull of competing phases."]}}